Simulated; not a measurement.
{"formula": "Sr2Ru3O10", "space_group": "P-1", "property": "band gap", "method": {"name": "HSE06, without phonons or spin–orbit coupling", "program": "dft", "known_error": "In our one test on a magnet of a 4d or 5d metal HSE06's gap was about 2 eV wider than the measured one, and in 44 magnetic insulators of 3d metals it missed by 0.7 eV on average."}, "notes": ["HSE06's band edges were sought on its k-mesh, at points where the ground state's bands lie at or near their edges, and where its own levels pointed to a narrower gap. So a place that symmetry doesn't fix is usually taken from those bands, and is only rough.", "Coordinates of k are in the reciprocal axes of the conventional cell.", "The remaining notes are on the crystal's structure and ground state.", "r²SCAN can choose the wrong magnetic order, or give one to a crystal that really has none."], "caution": "Some of these results are doubtful; see the notes after them.", "values": {"band_gap_eV": 1.2, "gap_type": "indirect, but nearly direct", "valence_top_at": "near k = (0.18, 0.01, −0.18)", "conduction_bottom_at": "zone-boundary point k = (0, 0.5, 0.5)", "least_direct_gap_eV": 1.23, "least_direct_gap_at": "zone-boundary point k = (0, 0, 0.5)"}, "structure": {"cell": {"a": 5.69, "b": 7.698, "c": 9.467, "alpha": 69.17, "beta": 73.08, "gamma": 89.65}, "sites": [["Sr", "2i", 0.1117, 0.7286, 0.2799], ["Sr", "2i", 0.2124, 0.3031, 0.0789], ["Ru", "2i", 0.2641, 0.0022, 0.4993], ["Ru", "2i", 0.3165, 0.9743, 0.8676], ["Ru", "2i", 0.4098, 0.5181, 0.6687], ["O", "1a", 0, 0, 0], ["O", "1d", 0.5, 0, 0], ["O", "2i", 0.0139, 0.1659, 0.4668], ["O", "2i", 0.1217, 0.5369, 0.7961], ["O", "2i", 0.1485, 0.9702, 0.721], ["O", "2i", 0.2798, 0.721, 0.9685], ["O", "2i", 0.2841, 0.5067, 0.5036], ["O", "2i", 0.36, 0.0271, 0.2772], ["O", "2i", 0.3601, 0.2571, 0.7726], ["O", "2i", 0.3705, 0.4599, 0.2363], ["O", "2i", 0.4774, 0.8, 0.5481]], "relaxed_in": "r²SCAN", "starting_structure": "a calculated one from the Alexandria database"}, "ground_state": {"method": "r²SCAN", "program": "dft", "energy_above_hull_meV_per_atom": 47, "band_gap_eV": 0.09, "magnetic_order": "antiferromagnetic"}, "notes_on_the_results": {"notes": ["HSE06 can hold up moments and open a false gap in a compound of a 4d or 5d metal that is really a metal, as many ruthenates and molybdates are.", "The remaining notes are on the crystal's structure and ground state.", "The crystal's relaxation began in space group C2/m with 30 atoms in the primitive cell, and didn't keep that symmetry.", "The ground state leaves out spin–orbit coupling, which is strong on Ru, and can change or remove the moments, and with them the order and any gap."]}, "run_times": {"this_property": ["HSE06 single point with band energies (30 atoms, 36 k-points, bands at 10 k-points, spin-polarised): 4.0 min on 32 vCPUs (AMD EPYC)."]}}